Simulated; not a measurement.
{"material": "amorphous SiO₂/largely crystalline HfO₂ with an oxide layer of 50% Li and 50% Ti", "family": "dipole layers between amorphous silica and largely crystalline hafnia", "design": {"dopant": "Li", "codopant": "Ti", "share": 50}, "added_cations_1e14_per_cm2": {"Li": 3.63, "Ti": 3.63}, "method": "Learned potentials made this structure. NEP89 quenched the two films, and PET-MAD relaxed them, and then, with every mass set to 25 u, melted the middle of the stack at 5000 K, held it at 3200 K for 4.5 ps, cooled it to 1400 K in 9 ps and then to 100 K, and relaxed it. r²SCAN at 500 eV (PAW, Γ point, dipole correction) then relaxed it for up to 12 steps, towards 0.12 eV/Å. Atoms tagged 0 stayed where the potentials put them, and those tagged 2 moved as one body. The undoped stacks' and crystalline oxides' values were calculated beforehand in the DFT code, with the same PAW files. A threshold shift is the vacuum step of a blank, which is the same stack with a layer of HfO₂, less this stack's.", "check_against_measurements": "This method missed its check: for six elements, differences between mean shifts were 0.32 V off, where 0.25 was allowed and predicting no change gives 0.44. That supports a large change's direction, and not its size. The other quantities are unchecked. No measured shift was compared for Li. Measured with Ti alone, in other stacks: about +0.25 V for 1 nm of its oxide (Maeng et al., Applied Physics Letters 96, 082905, 2010).", "limits": "There is no silicon channel, gate metal or fixed charge, and the layer was put at the interface by hand. The potentials have no explicit long-range electrostatics. PET-MAD's energies favour large dipoles more than r²SCAN's do, so it probably exaggerates differences between layers. The slab's free faces can set its gap. The melt's height is fixed by an assumed volume for each oxide, which the added thickness mostly repeats.", "note": "This is one small glass. Its step scatters from glass to glass by 0.6 to 1.2 V, depending on the layer, so only the mean of many is a prediction. A state's shares are as the DFT code divides it among the atoms, and another division would give other shares.", "zero_of_the_shifts": "The blank only adds HfO₂ to HfO₂, which should shift nothing, yet its vacuum step lies 0.26 ± 0.05 V from that of the stack with no layer, for an unknown cause. So the zero of these shifts is unsure by about that much, and those from the blank were mostly more negative than the measured ones.", "threshold_shift_of_all_cells_V": {"mean": -0.652, "standard_error": 0.075, "cells": 128, "mean_from_the_stack_with_no_layer": -0.387}, "r2SCAN": {"vacuum_step_hafnia_less_silica_eV": -0.89, "slab_gap_eV": 3.362, "highest_filled_state_shares": {"O": 0.96, "Si": 0.01, "Hf": 0.03, "Li": 0.0, "Ti": 0.0}, "lowest_empty_state_shares": {"O": 0.19, "Si": 0.01, "Hf": 0.02, "Li": 0.0, "Ti": 0.78}, "threshold_shift_V": -0.787, "largest_force_left_eV_per_angstrom": 0.082, "dopants": {"Li": {"effective_coordination_number": 3.09, "oxygen_bond_angstrom": 1.98, "share_of_its_oxygens_on_Si": 0.55, "share_of_its_oxygens_on_Hf": 0.45}, "Ti": {"effective_coordination_number": 4.34, "oxygen_bond_angstrom": 1.848, "share_of_its_oxygens_on_Si": 0.5, "share_of_its_oxygens_on_Hf": 0.44}}, "Si_O_Si_bridges": 40, "oxygens_on_one_Si": 16, "O_O_bonds": 0}, "structure_from_the_learned_potentials": {"cell_angstrom": [10.5, 10.5, 28.0], "elements": "O O O O Si O O Si Si Si O O Si O O O O Si Si O O O O O Si Si O Si O O O O O Si Si Si O Si Si Si Si O O O O O O Si O O O O O O O O O O Si Si Si O O Si O O Si O O O Si O O O Hf O O Hf O O O Hf O O Hf O Hf Hf O O O O Hf Hf Hf O O O Hf Hf O O O O O O O Hf Hf Hf Hf O O Hf Hf O O O O Hf O O Hf Hf O Hf O Hf O O O Hf O O O O O O Hf O O O O O Li O O Ti Li Ti O O O O Ti Ti Li O O Li O O", "tags": "010010111110011101101110100110101000000001110010011010100001000001101110212112121222212221121112211222222211111112221111121121121212121222221211111111111111111111", "positions_angstrom": [[6.782, 2.084, 7.385], [9.066, 8.779, 10.725], [2.41, 1.189, 8.183], [6.141, 0.869, 5.146], [5.763, 0.594, 17.77], [6.708, 7.78, 6.414], [6.816, 7.669, 10.119], [0.324, 1.03, 11.322], [9.645, 5.012, 9.5], [6.762, 9.972, 13.365], [2.474, 6.631, 14.003], [4.824, 8.987, 5.267], [7.979, 6.825, 6.832], [4.407, 1.589, 11.854], [4.871, 6.023, 9.761], [4.259, 9.123, 15.398], [10.348, 5.186, 8.067], [2.606, 0.292, 9.558], [8.407, 7.643, 9.788], [9.706, 1.882, 7.788], [1.763, 1.268, 10.561], [4.624, 7.365, 11.937], [9.377, 6.403, 10.271], [5.014, 4.557, 7.583], [5.218, 0.502, 10.967], [10.426, 5.354, 6.452], [1.465, 5.712, 6.0], [10.181, 3.848, 12.042], [2.006, 9.324, 9.278], [2.702, 5.34, 8.278], [0.162, 4.134, 10.452], [10.083, 3.88, 5.896], [0.128, 2.308, 12.291], [9.359, 0.531, 8.622], [7.016, 2.098, 5.773], [4.957, 0.007, 5.874], [5.346, 5.989, 5.324], [6.513, 0.741, 8.242], [1.21, 9.049, 7.906], [5.143, 7.518, 5.934], [9.977, 2.309, 6.241], [8.158, 4.34, 9.575], [0.476, 10.18, 12.182], [2.455, 8.396, 17.037], [9.336, 6.486, 5.957], [7.905, 10.429, 8.261], [4.024, 10.334, 10.111], [2.366, 6.455, 7.151], [0.948, 1.643, 5.907], [6.018, 9.969, 11.906], [6.18, 1.044, 9.778], [7.331, 5.355, 7.021], [3.522, 2.142, 14.696], [8.602, 1.874, 5.433], [3.73, 3.644, 9.838], [1.222, 7.476, 7.696], [6.362, 3.542, 5.372], [3.753, 7.246, 6.797], [2.174, 0.802, 6.587], [7.407, 4.33, 11.037], [5.979, 4.816, 6.302], [10.334, 9.829, 8.181], [5.356, 10.391, 7.471], [4.13, 4.898, 8.899], [1.809, 9.721, 6.558], [5.355, 1.602, 16.597], [5.708, 6.792, 10.948], [3.577, 0.885, 5.766], [9.665, 0.966, 10.167], [6.15, 3.384, 10.942], [3.236, 9.716, 16.511], [8.545, 7.534, 8.152], [7.674, 5.682, 21.028], [2.493, 6.827, 19.202], [2.422, 6.801, 21.325], [2.415, 4.112, 18.076], [7.586, 7.372, 16.987], [9.424, 1.549, 21.326], [5.942, 7.791, 19.219], [7.672, 8.208, 20.836], [0.621, 2.356, 17.084], [4.172, 4.217, 22.425], [4.164, 2.96, 20.842], [5.922, 8.173, 22.787], [2.422, 1.552, 21.326], [9.887, 9.444, 18.252], [5.924, 6.799, 21.319], [4.171, 9.466, 22.422], [2.425, 5.367, 22.854], [9.758, 1.707, 19.229], [7.094, 3.222, 14.706], [0.669, 8.207, 20.838], [9.023, 5.909, 17.305], [0.777, 0.515, 18.316], [2.492, 2.78, 16.279], [5.925, 5.365, 22.848], [0.67, 2.958, 20.843], [5.235, 6.231, 14.689], [3.93, 8.232, 18.788], [5.923, 1.55, 21.324], [9.423, 2.922, 22.796], [2.42, 8.174, 22.794], [5.922, 0.114, 22.851], [2.423, 0.116, 22.852], [4.172, 0.435, 21.032], [7.672, 2.957, 20.84], [7.474, 4.564, 17.02], [5.793, 7.711, 15.784], [7.506, 3.203, 18.688], [0.66, 3.371, 18.852], [4.269, 4.949, 17.992], [9.566, 4.881, 15.573], [4.281, 4.074, 16.229], [0.672, 9.463, 22.423], [7.673, 9.462, 22.421], [9.423, 0.112, 22.853], [5.131, 3.724, 13.464], [4.369, 10.066, 17.816], [4.572, 6.837, 17.35], [7.781, 8.538, 18.685], [9.396, 4.382, 18.672], [7.673, 0.433, 21.034], [0.6, 6.097, 14.603], [3.62, 4.947, 14.271], [9.422, 8.171, 22.791], [0.811, 7.957, 18.469], [0.274, 4.932, 13.016], [7.674, 4.216, 22.421], [1.859, 4.351, 15.209], [9.421, 5.365, 22.85], [0.274, 6.824, 16.747], [0.673, 4.214, 22.427], [2.051, 1.751, 19.223], [5.921, 2.925, 22.792], [8.128, 2.129, 17.107], [0.673, 0.431, 21.033], [0.674, 5.68, 21.034], [2.421, 2.924, 22.798], [9.424, 6.799, 21.321], [4.164, 8.21, 20.838], [1.993, 9.536, 19.062], [4.172, 5.684, 21.033], [8.369, 10.067, 13.156], [5.817, 4.271, 18.921], [3.967, 7.979, 13.595], [2.239, 0.496, 16.515], [6.564, 8.615, 14.208], [4.464, 3.382, 11.677], [2.956, 6.42, 11.877], [8.352, 3.396, 15.87], [9.359, 7.058, 19.08], [6.135, 0.76, 14.105], [6.137, 1.486, 19.088], [6.752, 5.706, 11.682], [9.642, 8.974, 12.486], [5.364, 2.215, 14.796], [1.881, 3.235, 9.76], [6.881, 9.937, 17.576], [3.169, 4.586, 12.296], [6.558, 4.954, 13.733], [8.552, 3.904, 12.106], [10.157, 7.646, 13.608]]}, "structure_after_r2SCAN": {"cell_angstrom": [10.5, 10.5, 28.0], "elements": "O O O O Si O O Si Si Si O O Si O O O O Si Si O O O O O Si Si O Si O O O O O Si Si Si O Si Si Si Si O O O O O O Si O O O O O O O O O O Si Si Si O O Si O O Si O O O Si O O O Hf O O Hf O O O Hf O O Hf O Hf Hf O O O O Hf Hf Hf O O O Hf Hf O O O O O O O Hf Hf Hf Hf O O Hf Hf O O O O Hf O O Hf Hf O Hf O Hf O O O Hf O O O O O O Hf O O O O O Li O O Ti Li Ti O O O O Ti Ti Li O O Li O O", "tags": "010010111110011101101110100110101000000001110010011010100001000001101110212112121222212221121112211222222211111112221111121121121212121222221211111111111111111111", "positions_angstrom": [[6.782, 2.084, 7.385], [9.074, 8.818, 10.691], [2.41, 1.189, 8.183], [6.141, 0.869, 5.146], [5.86, 0.936, 17.618], [6.708, 7.78, 6.414], [6.814, 7.716, 10.075], [0.322, 1.067, 11.312], [9.653, 5.037, 9.499], [6.852, 10.058, 13.308], [2.537, 6.687, 13.898], [4.824, 8.987, 5.267], [7.979, 6.825, 6.832], [4.487, 1.65, 11.924], [4.884, 6.032, 9.729], [4.317, 9.298, 15.213], [10.348, 5.186, 8.067], [2.595, 0.32, 9.569], [8.412, 7.668, 9.781], [9.706, 1.882, 7.788], [1.75, 1.33, 10.539], [4.638, 7.4, 11.887], [9.385, 6.43, 10.266], [5.014, 4.557, 7.583], [5.228, 0.556, 10.982], [10.426, 5.354, 6.452], [1.465, 5.712, 6.0], [10.167, 3.876, 12.035], [2.016, 9.343, 9.273], [2.702, 5.34, 8.278], [0.166, 4.158, 10.45], [10.083, 3.88, 5.896], [0.108, 2.334, 12.291], [9.359, 0.531, 8.622], [7.016, 2.098, 5.773], [4.957, 0.007, 5.874], [5.346, 5.989, 5.324], [6.513, 0.741, 8.242], [1.21, 9.049, 7.906], [5.143, 7.518, 5.934], [9.977, 2.309, 6.241], [8.171, 4.372, 9.529], [0.542, 10.208, 12.145], [2.459, 8.734, 16.87], [9.336, 6.486, 5.957], [7.905, 10.429, 8.261], [3.998, 10.397, 10.174], [2.366, 6.455, 7.151], [0.948, 1.643, 5.907], [6.059, 10.014, 11.879], [6.16, 1.074, 9.764], [7.331, 5.355, 7.021], [3.65, 2.708, 14.628], [8.602, 1.874, 5.433], [3.718, 3.642, 9.822], [1.222, 7.476, 7.696], [6.362, 3.542, 5.372], [3.753, 7.246, 6.797], [2.174, 0.802, 6.587], [7.402, 4.359, 10.978], [5.979, 4.816, 6.302], [10.334, 9.829, 8.181], [5.356, 10.391, 7.471], [4.13, 4.898, 8.899], [1.809, 9.721, 6.558], [5.426, 1.924, 16.427], [5.718, 6.826, 10.9], [3.577, 0.885, 5.766], [9.658, 0.981, 10.166], [6.126, 3.452, 10.818], [3.333, 9.98, 16.306], [8.545, 7.534, 8.152], [7.74, 5.95, 20.89], [2.632, 7.066, 19.044], [2.488, 7.069, 21.187], [2.295, 4.427, 18.078], [7.637, 7.666, 16.886], [9.49, 1.817, 21.188], [6.008, 8.238, 19.064], [7.738, 8.476, 20.698], [0.673, 2.574, 16.975], [4.238, 4.485, 22.287], [4.23, 3.228, 20.704], [5.989, 8.441, 22.65], [2.488, 1.82, 21.188], [10.049, 9.694, 18.074], [5.99, 7.067, 21.182], [4.238, 9.734, 22.285], [2.491, 5.635, 22.717], [9.887, 1.894, 19.108], [7.209, 3.345, 14.591], [0.736, 8.475, 20.701], [9.053, 6.196, 17.208], [0.91, 0.768, 18.177], [2.601, 3.047, 16.334], [5.992, 5.633, 22.71], [0.737, 3.226, 20.706], [5.288, 6.354, 14.632], [3.984, 8.633, 18.678], [5.99, 1.818, 21.187], [9.49, 3.19, 22.658], [2.486, 8.442, 22.656], [5.989, 0.382, 22.713], [2.49, 0.384, 22.714], [4.238, 0.703, 20.895], [7.738, 3.225, 20.703], [7.459, 4.886, 16.88], [5.817, 7.844, 15.7], [7.374, 3.632, 18.616], [0.573, 3.607, 18.724], [4.09, 5.407, 18.096], [9.619, 5.066, 15.555], [4.216, 4.486, 16.376], [0.739, 9.731, 22.286], [7.74, 9.73, 22.284], [9.49, 0.38, 22.715], [5.297, 3.94, 13.327], [4.506, 10.348, 17.586], [4.59, 7.194, 17.277], [7.851, 8.861, 18.546], [9.336, 4.663, 18.597], [7.74, 0.701, 20.896], [0.678, 6.174, 14.553], [3.694, 4.991, 14.254], [9.488, 8.439, 22.653], [0.895, 8.204, 18.307], [0.251, 4.964, 13.007], [7.741, 4.484, 22.283], [1.87, 4.532, 15.211], [9.488, 5.633, 22.712], [0.346, 7.022, 16.644], [0.74, 4.482, 22.29], [2.164, 2.014, 19.071], [5.988, 3.193, 22.655], [8.094, 2.461, 17.141], [0.74, 0.699, 20.895], [0.741, 5.948, 20.897], [2.488, 3.192, 22.66], [9.491, 7.066, 21.184], [4.23, 8.478, 20.701], [2.145, 9.771, 18.974], [4.238, 5.952, 20.896], [8.448, 10.206, 13.073], [5.773, 4.77, 18.88], [3.972, 8.051, 13.521], [2.41, 0.81, 16.339], [6.688, 8.703, 14.146], [4.469, 3.451, 11.651], [2.95, 6.459, 11.921], [8.375, 3.643, 15.848], [9.432, 7.34, 18.951], [6.23, 0.851, 14.05], [6.09, 1.862, 18.953], [6.791, 5.757, 11.619], [9.68, 9.032, 12.442], [5.533, 2.4, 14.597], [1.865, 3.282, 9.793], [7.054, 10.357, 17.526], [3.172, 4.61, 12.275], [6.636, 5.207, 13.619], [8.536, 3.914, 12.051], [10.188, 7.715, 13.543]]}, "run_times": ["melt and quench of 2 cells with the learned potential PET-MAD, 64 runs (162 atoms): 2,114 to 5,623 s each on 4 vCPUs (AMD EPYC, Intel Xeon).", "r²SCAN relaxation, 128 runs (162 atoms): 72 to 1,006 s each on 16 vCPUs (AMD EPYC, Intel Xeon).", "HSE06 single point, 4 runs (162 atoms): 407 to 1,090 s each on 16 vCPUs (AMD EPYC, Intel Xeon)."]}